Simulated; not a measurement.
{"formula": "Fr2RuO2F4", "space_group": "C2/m", "property": "refractive index and optical absorption", "method": {"name": "r²SCAN by independent particles, moved to HSE06's gap, without excitons, local fields, phonons or spin–orbit coupling", "program": "dft"}, "notes": ["If this gap lies between the filled and the empty d levels of Ru, excitations within that shell can absorb light far below it.", "The onsets share the error of HSE06's gap. In our tests on 13 compounds of Ru, Rh or Os without moments, to which it gave under 2.3 eV, HSE06's gap was always wider than the measured one, by 0.35 eV on average.", "Coordinates of k are in the reciprocal axes of the conventional cell.", "The remaining notes are on the crystal's structure and ground state.", "Nearly all the compounds of Fr from which the hull is built are copies of like elements' compounds, so a missing competing phase is likelier than usual.", "The gap in r²SCAN is typically 20 to 30% too narrow, by our tests."], "caution": "Some of these results are doubtful; see the notes after them.", "values": {"refractive_index_at_long_wavelengths": 1.82, "electronic_permittivity": 3.32, "refractive_index_at_589_nm": 1.87, "refractive_index_at_589_nm_by_polarisation": {"at 39° from c": 1.66, "along b": 1.68, "at 39° from a": 2.23}, "birefringence_at_long_wavelengths": 0.494, "birefringence_at_589_nm": 0.573, "abbe_number": 20, "onset_of_direct_absorption_at_1_per_μm_eV": 3.2, "onset_above_band_gap_eV": 0.14, "onset_of_direct_absorption_at_10_per_μm_eV": 5.01, "direct_absorption_at_589_nm_per_μm": 0, "efficiency_of_an_ideal_solar_cell_0.5_μm_thick_by_direct_absorption_percent": 1.3}, "structure": {"cell": {"a": 10.9, "b": 6.446, "c": 5.065, "beta": 89.89}, "sites": [["Fr", "4i", 0.3373, 0, 0.7036], ["Ru", "2a", 0, 0, 0], ["O", "4i", 0.1223, 0, 0.2127], ["F", "8j", 0.0806, 0.2225, 0.7938]], "relaxed_in": "r²SCAN", "starting_structure": "a guess, made by putting other elements into another crystal's structure, with its cell estimated from like compounds, by learned potentials and a fit to DFT's volumes"}, "ground_state": {"method": "r²SCAN", "program": "dft", "energy_above_hull_meV_per_atom": 0, "magnetic_order": "none"}, "notes_on_the_results": {"notes": ["The shift to HSE06's gap, of 1.67 eV, is probably set by d or f levels. It would then be false for the other transitions, and this spectrum far from the real one.", "Every transition is moved up by 1.67 eV, which makes the least direct gap 3.08 eV, as in HSE06. The band gap in HSE06 is 3.06 eV, and without phonons nothing is absorbed between the two.", "The transition across r²SCAN's least direct gap, at the zone-boundary point k = (0.5, 0.5, 0.5), is forbidden or nearly so: its Kane energy 2|p|²/m is under 0.01 eV. The first transition at that point whose mean Kane energy is 1 eV or more lies 2.06 eV higher.", "Some polarisation reaches 1 per μm at 3.18 eV, but from 3.40 to 4.73 eV none does, and only at 4.95 eV do they all. The first polarisation lies at 9° from c and the last at 25° from a, 74° apart. In between, the strongest absorption falls back to 0.00 per μm, at 3.57 eV.", "Up to 10 eV, the mean ε₂, smoothed by 0.1 eV, has 6 peaks, of which the lowest in energy and the most prominent are 0.24 at 3.3 eV, 15 at 5.2 eV, 1.7 at 6.8 eV and 5.3 at 8.5 eV.", "Sunlight (AM1.5G) offers 1.6 mA/cm² above the band gap of 3.06 eV, of which a film 500 nm thick on a mirror, with no reflection at its front, absorbs 0.5. With only the radiative loss of a perfect absorber with that gap, a film's efficiency would be 1.3%. That is as uncertain as the absorption near the edge.", "The shift exceeds the gap that it corrects, so the strength of the absorption near the edge is uncertain.", "A weaker band lies below the main absorption, and the onset at 1 per μm may be either's."], "on_the_method": {"known_error": "In our test on pyrite, in which so large a shift was set by d levels, this method put the edge of absorption over 1 eV too high."}}, "run_times": {"this_property": ["HSE06 single point with band energies (9 atoms, 90 k-points, bands at 5 k-points): 23 s on 16 vCPUs (Intel Xeon).", "r²SCAN single point with independent-particle optics, 2 runs (9 atoms, 90 k-points): 34 s (1 k-point for the optics, 19 empty bands) and 5.6 min (40 empty bands, k·p interpolation between the k-points) on 4 vCPUs (Intel Xeon).", "Together these used 31 vCPU-minutes."]}}